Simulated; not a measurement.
{"formula": "Al2GeO5", "space_group": "Pnnm", "property": "elastic stiffness", "method": {"name": "r²SCAN, from the stresses under small strains with the atoms relaxed, at 0 K", "program": "dft", "known_error": "In our tests of r²SCAN on semiconductors and insulators without moments, the bulk modulus was typically 6% from the measured one (167 crystals), and the shear modulus 4%, mostly too high (57)."}, "notes": ["The remaining notes are on the crystal's structure and ground state.", "The gap in r²SCAN is typically 20 to 30% too narrow, by our tests."], "caution": "Some of these results are doubtful; see the notes after them.", "structure": {"cell": {"a": 7.933, "b": 8.049, "c": 5.664}, "sites": [["Al", "4e", 0, 0, 0.2431], ["Al", "4g", 0.1287, 0.3621, 0], ["Ge", "4g", 0.2461, 0.7531, 0], ["O", "4g", 0.0717, 0.1387, 0], ["O", "4g", 0.0973, 0.5969, 0], ["O", "4g", 0.4328, 0.6359, 0], ["O", "8h", 0.2281, 0.8775, 0.2511]], "relaxed_in": "r²SCAN", "starting_structure": "a calculated one from the Alexandria database"}, "values": {"bulk_modulus_GPa": null, "shear_modulus_GPa": null, "young_modulus_GPa": null, "poisson_ratio": null, "elastically_stable": null, "elastic_constants_GPa": null, "density_g_per_cm3": 3.79}, "ground_state": {"method": "r²SCAN", "program": "dft", "energy_above_hull_meV_per_atom": 22, "magnetic_order": "none"}, "notes_on_the_results": {"notes": ["A strain of about 1% moves atoms by up to 0.20 Å, too far for the stresses to be taken as linear in it, so there are no reliable elastic constants. The crystal is very soft along that motion, or unstable. Atoms of the site O2, counting that element's sites in the structure's order, move furthest, one of them roughly along c, under the strain ε₁ = −1%, ε₄ = −1.5% (x along a and y in the plane of a and b).", "A linear fit to the stresses all the same gives, in GPa, C₁₁ = 198, C₁₂ = 73.6, C₁₃ = 93.4, C₂₂ = 255, C₂₃ = 91.6, C₃₃ = 324, C₄₄ = 73.1, C₅₅ = 70.2, C₆₆ = 104 (atoms relaxed under strains of about 1%, x along a and y in the plane of a and b). Hill's mean of those gives a bulk modulus of 140 GPa and a shear modulus of 82.5 GPa. These numbers may be far off, and don't count as results.", "The remaining notes are on the crystal's structure and ground state.", "The crystal lies 22 meV per atom above another structure of this formula, one built by analogy with a form of Al₂SiO₅, in space group P-1."]}, "run_times": {"this_property": ["r²SCAN relaxation in a fixed cell for the elastic constants, 6 runs (32 atoms, 54 k-points): from 18 s (5 steps) to 33 s (8 steps) on 16 vCPUs (AMD EPYC), summing to 2.4 min."]}}